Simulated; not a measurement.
{"formula": "Rb2NiNp3O12", "space_group": "R-3m", "property": "band gap", "method": {"name": "HSE06, without phonons or spin–orbit coupling", "program": "dft", "known_error": "We have no test on such magnets, and in our tests on four magnetic dioxides of actinides HSE06 missed the measured gap by 0.3 eV on average."}, "notes": ["The least direct gap is taken within one spin.", "Excitations within a partly filled d shell can absorb light far below this gap.", "HSE06 with spin–orbit coupling isn't set up here for magnets.", "Spin–orbit coupling, which is left out, splits a partly filled f shell, and may change this gap markedly.", "Coordinates of k are in the reciprocal axes of the conventional cell.", "The remaining notes are on the crystal's structure and ground state.", "A partly filled 5f shell has several states in r²SCAN, and a calculation can end in one that is up to 0.1 eV per atom above the lowest, with another gap and another ranking of the magnetic orders.", "The ground state's moments on neptunium are the spins alone, without the orbital moments that spin–orbit coupling brings. The real moments on neptunium, and their order, may be quite different, or they may vanish.", "r²SCAN puts the filled 5f levels of neptunium too high and the empty ones too low, so the real gap may be much wider than r²SCAN's, as it was by 1.5 to 2 eV in our tests of three dioxides.", "The ground state's two gaps alone don't show whether spin–orbit coupling has inverted the bands.", "r²SCAN can choose the wrong magnetic order, or give one to a crystal that really has none."], "caution": "The crystal's structure or ground state is in some doubt; see the notes after the results.", "structure": {"cell": {"a": 7.84, "c": 17.218}, "sites": [["Rb", "6c", 0, 0, 0.3726], ["Ni", "3a", 0, 0, 0], ["Np", "9d", 0.5, 0, 0.5], ["O", "18h", 0.1232, 0.8768, 0.9362], ["O", "18h", 0.1293, 0.8707, 0.1953]], "relaxed_in": "r²SCAN", "starting_structure": "a calculated one from the Alexandria database"}, "values": {"band_gap_eV": 2.75, "gap_type": "indirect, but nearly direct", "valence_top_at": "zone-boundary point k = (0, 0.5, 1)", "conduction_bottom_at": "zone-boundary point k = (0, 0, 1.5)", "least_direct_gap_eV": 2.77, "least_direct_gap_at": "zone-boundary point k = (0, 0.5, 1)", "band_gap_with_spin_orbit_eV": null}, "ground_state": {"method": "r²SCAN", "program": "dft", "energy_above_hull_meV_per_atom": 51, "band_gap_eV": 0.62, "band_gap_with_spin_orbit_eV": 0.39, "magnetic_order": "ferromagnetic"}, "notes_on_the_results": {"notes": ["Both edges belong to the majority spin.", "The remaining notes are on the crystal's structure and ground state.", "A distortion to a lower symmetry strains the crystal by up to 0.6% and shifts atoms by up to 0.07 Å, which is averaged out in the structure that is given."]}, "run_times": {"this_property": ["HSE06 single point with band energies, 2 runs (18 atoms, 3×3×3 k-mesh, bands at 5 k-points, spin-polarised): 7.8 to 7.9 min each on 16 vCPUs (Intel Xeon).", "PBEsol+U single point, 2 runs (18 atoms, 2×2×2 k-mesh, spin-polarised): 27 to 38 s each on 4 vCPUs (Intel Xeon).", "PBEsol+U search for the lowest filling of the orbitals (18 atoms, 2×2×2 k-mesh, spin-polarised, light settings): 3.3 min on 4 vCPUs (Intel Xeon).", "Together these used 4.5 vCPU-hours."]}}